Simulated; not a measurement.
{"material": "amorphous Si₈₉Al₁₁ oxynitride with 82% N", "family": "silicate glasses and oxynitrides", "design": {"base": "Si", "second": "Al", "second_percent": 11, "third": null, "third_percent": 0, "fourth": null, "fourth_percent": 0, "nitrogen": 82}, "nominal_atomic_percent": {"Al": 4.62, "N": 47.54, "O": 10.44, "Si": 37.4}, "method": "One cell of this glass, which learned potentials quenched from the melt and DFT then relaxed. One cell's values scatter about the glass's. Springs kept the hot anions from pairing. So fast a quench leaves more disorder than a real glass has, and the composition may really crystallise or unmix. VASP then calculated the cells in r²SCAN+rVV10 at one k-point, without spin. A cell counts as relaxed if no force is over 0.15 eV/Å. A learned potential proposes how the ions follow a strain or a field, and directions in which it slides are pinned. That can leave one cell's modulus a fifth too high. The moduli are Voigt's averages, an upper bound. Neighbours are counted within 1.32 times the cation's usual distance to its three nearest anions, and their means are over the cations. The mean bond length averages each kind of bond's median. The formation energy is from the elements' crystals and molecules, whose runs had their own cutoff and k-meshes, with no correction. The electrons' responses are plain r²SCAN's. The spectrum is of independent electrons on a finer mesh, with the empty bands raised by HSE06's shift. Tauc's line is fitted where α is 30,000 to 200,000 per cm, and no gap is given where it ends well below the cells' lowest transitions. The index is at 633 nm, from ε∞ in a finite field, with that spectrum's dispersion.", "check_against_measurements": {"summary": "Against measurements on dense films and bulk glasses of oxides and oxynitrides, this method's mean error, and its root-mean-square error in a change, were: density 1% low and 5% (45 cases); Young's modulus 18% low and 21% (29 cases); index 1% high and 3% (34 cases); dielectric constant κ 3% low and 37% (76 cases); Tauc gap 13% low and 23% (31 cases, and 1 with no value). Over amorphous materials of all sorts, they were 1% high and 2% for 50 bond lengths, and 1% high and 13% for 53 coordination numbers. No formation energy or thermal conductivity was compared.", "properties": {"density": {"bar": "met", "least_change_taken_as_resolved": "12%"}, "Young's modulus": {"bar": "missed, with an error in a change of 21% (23% among films), against a bar of 11% and 64% for predicting no change", "least_change_taken_as_resolved": "26%"}, "refractive index": {"bar": "missed, with an error in a change of 4.1% among films, against a bar of 3.5% and 19% for predicting no change", "least_change_taken_as_resolved": "7%"}, "dielectric constant κ": {"bar": "missed, with an error in a change of 37% (45% among films), against a bar of 15% and 90% for predicting no change", "least_change_taken_as_resolved": "57%"}, "Tauc gap": {"bar": "missed, with an error in a change of 23%, against a bar of 9% and 39% for predicting no change", "least_change_taken_as_resolved": "26%"}, "mean bond length": {"bar": "missed, with an error in a change of 2.7% among films, against a bar of 2% and 22% for predicting no change", "least_change_taken_as_resolved": "4%"}, "mean coordination number": {"bar": "missed, with an error in a change of 13% (15% among films), against a bar of 10% and 69% for predicting no change", "least_change_taken_as_resolved": "17%"}}}, "atoms_in_the_cell": {"Al": 5, "N": 47, "O": 11, "Si": 37}, "density_g_per_cm3": 3.062, "youngs_modulus_gpa": 230.764, "mean_coordination": 4.048, "mean_bond_length_angstrom": 1.751, "formation_energy_ev_per_atom": -1.389, "bulk_modulus_gpa": 151.418, "shear_modulus_gpa": 92.602, "failures": [], "structure_from_the_learned_potential": {"cubic_cell_side_angstrom": 10.286, "positions_angstrom": {"Al": [[8.83, 2.264, 2.718], [7.081, 1.133, 0.776], [5.009, 5.98, 1.719], [5.247, 7.493, 9.5], [7.187, 5.855, 6.214]], "N": [[7.912, 7.482, 6.35], [8.211, 7.813, 0.932], [5.47, 8.836, 0.434], [5.236, 1.345, 0.784], [7.347, 10.122, 2.098], [4.005, 7.585, 8.147], [9.522, 8.84, 3.15], [3.48, 7.135, 1.524], [8.797, 1.049, 4.152], [8.861, 2.136, 0.823], [1.633, 7.769, 3.109], [3.241, 9.918, 1.951], [3.859, 3.173, 9.26], [0.532, 1.119, 9.019], [1.434, 8.765, 8.503], [4.32, 5.591, 3.51], [1.633, 5.19, 2.764], [1.695, 3.479, 7.661], [8.31, 5.209, 10.049], [2.056, 2.155, 2.026], [3.166, 10.072, 9.58], [3.48, 9.873, 6.699], [9.354, 7.687, 8.643], [4.049, 4.978, 7.551], [0.095, 2.263, 6.166], [7.04, 4.696, 7.558], [1.609, 10.117, 4.282], [2.653, 3.649, 4.948], [6.66, 3.15, 9.431], [6.31, 7.402, 2.809], [5.238, 5.61, 10.106], [0.37, 5.055, 5.338], [7.917, 0.37, 9.439], [9.274, 3.23, 8.518], [7.693, 1.75, 6.928], [0.581, 4.024, 0.212], [0.62, 7.193, 0.619], [5.445, 7.068, 5.818], [10.094, 3.515, 2.95], [0.99, 6.054, 8.036], [0.114, 9.842, 0.57], [6.924, 5.443, 4.357], [2.686, 6.346, 5.65], [3.738, 1.069, 4.201], [6.22, 9.752, 7.026], [4.235, 2.144, 6.606], [0.326, 7.903, 5.833]], "O": [[8.122, 3.429, 5.122], [2.578, 5.36, 9.902], [8.956, 9.816, 7.018], [9.158, 6.061, 3.061], [6.86, 6.965, 8.964], [5.305, 1.028, 8.576], [3.922, 8.649, 4.192], [5.359, 3.28, 4.581], [6.669, 5.163, 1.823], [7.058, 9.258, 4.597], [7.197, 2.889, 2.794]], "Si": [[3.204, 8.401, 2.7], [7.644, 0.231, 7.766], [6.757, 8.633, 1.542], [9.277, 8.218, 6.97], [0.664, 7.406, 9.122], [0.632, 8.69, 4.16], [3.998, 2.519, 4.959], [5.518, 6.544, 4.172], [7.624, 3.134, 7.935], [3.165, 9.928, 5.007], [5.211, 2.244, 9.659], [3.991, 4.887, 9.287], [6.747, 4.964, 9.301], [6.83, 3.683, 4.121], [1.325, 4.695, 9.051], [1.155, 3.571, 5.84], [3.527, 3.313, 7.583], [2.85, 5.259, 4.223], [6.621, 8.488, 5.955], [1.068, 6.401, 6.258], [9.789, 8.451, 1.424], [8.762, 1.959, 5.56], [9.445, 0.798, 10.078], [1.415, 10.069, 9.667], [1.162, 3.504, 1.865], [8.303, 6.93, 9.737], [4.014, 6.534, 6.779], [1.823, 6.689, 1.774], [3.085, 9.011, 8.163], [7.54, 6.09, 2.793], [0.295, 2.322, 7.888], [9.195, 3.701, 10.187], [4.857, 0.572, 7.118], [10.286, 5.017, 3.619], [2.517, 0.869, 2.932], [4.318, 10.166, 0.62], [8.167, 9.891, 3.572]]}}, "structure_relaxed_by_dft": {"cubic_cell_side_angstrom": 10.289, "positions_angstrom": {"Al": [[8.824, 2.274, 2.722], [7.091, 1.132, 0.772], [4.997, 5.965, 1.72], [5.231, 7.48, 9.524], [7.183, 5.87, 6.212]], "N": [[7.92, 7.491, 6.349], [8.218, 7.801, 0.95], [5.48, 8.836, 0.437], [5.249, 1.338, 0.778], [7.353, 10.125, 2.093], [4.008, 7.579, 8.156], [9.519, 8.842, 3.155], [3.482, 7.131, 1.527], [8.787, 1.054, 4.148], [8.856, 2.132, 0.825], [1.625, 7.773, 3.097], [3.254, 9.923, 1.951], [3.853, 3.169, 9.271], [0.535, 1.123, 9.027], [1.437, 8.764, 8.501], [4.32, 5.601, 3.514], [1.633, 5.185, 2.755], [1.685, 3.481, 7.662], [8.321, 5.203, 10.051], [2.087, 2.167, 2.024], [3.174, 10.064, 9.588], [3.477, 9.872, 6.701], [9.349, 7.691, 8.651], [4.045, 4.975, 7.556], [0.089, 2.262, 6.165], [7.042, 4.704, 7.553], [1.621, 10.117, 4.268], [2.655, 3.648, 4.945], [6.658, 3.156, 9.425], [6.318, 7.421, 2.829], [5.224, 5.597, 10.114], [0.371, 5.056, 5.334], [7.924, 0.372, 9.442], [9.274, 3.222, 8.524], [7.691, 1.752, 6.924], [0.581, 4.006, 0.213], [0.614, 7.191, 0.614], [5.454, 7.065, 5.829], [10.112, 3.498, 2.957], [0.986, 6.053, 8.034], [0.122, 9.843, 0.568], [6.931, 5.451, 4.354], [2.687, 6.344, 5.657], [3.754, 1.073, 4.208], [6.218, 9.762, 7.026], [4.224, 2.142, 6.613], [0.329, 7.911, 5.831]], "O": [[8.136, 3.434, 5.119], [2.564, 5.362, 9.904], [8.96, 9.824, 7.024], [9.168, 6.051, 3.047], [6.85, 6.944, 9.002], [5.306, 1.035, 8.573], [3.919, 8.643, 4.196], [5.369, 3.294, 4.602], [6.672, 5.2, 1.803], [7.052, 9.275, 4.6], [7.198, 2.917, 2.791]], "Si": [[3.202, 8.404, 2.698], [7.643, 0.238, 7.77], [6.762, 8.633, 1.55], [9.284, 8.225, 6.975], [0.66, 7.407, 9.118], [0.632, 8.694, 4.159], [4.006, 2.525, 4.966], [5.519, 6.555, 4.173], [7.623, 3.143, 7.926], [3.169, 9.935, 5.008], [5.211, 2.245, 9.662], [3.978, 4.883, 9.293], [6.746, 4.979, 9.3], [6.837, 3.701, 4.129], [1.306, 4.693, 9.05], [1.153, 3.567, 5.831], [3.52, 3.311, 7.591], [2.851, 5.261, 4.224], [6.63, 8.496, 5.957], [1.065, 6.403, 6.261], [9.8, 8.454, 1.43], [8.76, 1.957, 5.558], [9.452, 0.797, 10.084], [1.42, 10.072, 9.665], [1.167, 3.504, 1.865], [8.313, 6.923, 9.751], [4.015, 6.528, 6.784], [1.823, 6.686, 1.766], [3.09, 9.005, 8.166], [7.547, 6.115, 2.785], [0.291, 2.322, 7.887], [9.193, 3.693, 10.194], [4.855, 0.571, 7.118], [0.002, 5.007, 3.618], [2.542, 0.875, 2.931], [4.328, 10.167, 0.622], [8.165, 9.896, 3.569]]}}, "run_times": ["melt and quench on the learned potential PET-MAD-S 1.6 (with VASP's single points, to correct its pressure), 6 runs (98 to 102 atoms): 3,548 to 6,134 s each on 4 vCPUs (AMD EPYC, Intel Xeon).", "r²SCAN+rVV10 relaxation in VASP, 6 runs (98 to 102 atoms): 244 to 397 s each on 16 vCPUs (AMD EPYC, Intel Xeon).", "r²SCAN response to a field in VASP, 4 runs (98 to 102 atoms): 904 to 1,037 s each on 16 vCPUs (AMD EPYC).", "r²SCAN+rVV10 force constants in VASP, 4 runs (98 to 102 atoms): 376 to 554 s each on 16 vCPUs (AMD EPYC).", "r²SCAN+rVV10 elastic constants in VASP, 6 runs (98 to 102 atoms): 556 to 1,007 s each on 16 vCPUs (AMD EPYC, Intel Xeon).", "HSE06 levels in VASP, 4 runs (98 to 102 atoms): 55 to 173 s each on 16 vCPUs (AMD EPYC, Intel Xeon).", "r²SCAN optical spectrum in VASP, 4 runs (98 to 102 atoms): 317 to 575 s each on 16 vCPUs (AMD EPYC)."]}